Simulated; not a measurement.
{"formula": "BaAg2RuF8", "space_group": "P2/m", "property": "Bader charges", "method": {"name": "r²SCAN, with Bader's analysis of the density", "program": "our DFT code", "known_error": "In our tests on over 100 crystals, our DFT code's and VASP's mean charges of an element differed by 0.01 e in the median, and by about 0.3 e at most, in perchlorates, where our DFT code's match a calculation with all the electrons."}, "notes": ["Sites are numbered by element in the order of the structure's list, and are given only where an element's atoms differ by 0.05 e or more.", "A Bader charge is not an oxidation state: in a salt it's usually smaller, and in an alloy it also counts how the atoms share the space.", "Our own script averages the atoms' charges, and gives any maximum of the density on a bond between two like atoms of a non-metal or metalloid to those atoms.", "The remaining notes are on the crystal's structure and ground state.", "r²SCAN can choose the wrong magnetic order, or give one to a crystal that really has none."], "caution": "The crystal's structure or ground state is in some doubt; see the notes after the results.", "structure": {"cell": {"a": 4.468, "b": 7.69, "c": 5.519, "beta": 95.63}, "sites": [["Ag", "2i", 0, 0.253, 0], ["Ba", "1g", 0.5, 0, 0.5], ["Ru", "1h", 0.5, 0.5, 0.5], ["F", "2m", 0.0216, 0, 0.7555], ["F", "2n", 0.1402, 0.5, 0.2875], ["F", "4o", 0.3828, 0.3112, 0.7094]], "relaxed_in": "r²SCAN", "starting_structure": "a calculated one from the Alexandria database"}, "values": {"mean_charges_e": {"Ag": 0.83, "Ba": 1.73, "Ru": 2.17, "F": -0.69}, "charges_of_unlike_sites_e": {"F1": -0.8, "F2": -0.62, "F3": -0.68}, "mean_basin_volumes_Å3": {"Ag": 20.4, "Ba": 24.5, "Ru": 10.7, "F": 13.9}}, "ground_state": {"method": "r²SCAN", "program": "our DFT code", "energy_above_hull_meV_per_atom": 63, "magnetic_order": "antiferromagnetic", "kind_of_order_is_decided_in_this_method": false}, "notes_on_the_results": {"notes": ["The remaining notes are on the crystal's structure and ground state.", "The magnetic order is undecided, since the lowest states are too close to rank with confidence.", "The gap depends on the order: in r²SCAN and on the same k-points, another state, with a net moment of 2.0 μB per formula unit, has a gap that is 0.18 eV narrower.", "Without a U, the gap in r²SCAN of a compound with moments on an open d shell can be several times too narrow.", "The ground state leaves out spin–orbit coupling, which is strong on Ru, and can change or remove the moments, and with them the order and any gap."]}, "run_times": {"this_property": ["Our DFT code, r²SCAN single point with Bader charges (24 atoms, 112 k-points, spin-polarised): 37 s on 16 vCPUs (AMD EPYC)."]}}